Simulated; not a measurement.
{"formula": "TlAg2CeBr6", "space_group": "R3", "property": "orbital make-up of the electronic states", "method": {"name": "r²SCAN+U (U = 1 eV on Ce), with Löwdin's projections of the states", "program": "dft", "known_error": "We haven't tested it with a U on an f shell, and without a U another choice of orbitals often changes a share by 10 to 60% of itself, and typically moves a centre by 0.1 eV, or by 0.3 for an early metal's d and 0.7 for a metal's p."}, "notes": ["The DFT code projects the states on free atoms' orbitals, made orthogonal by Löwdin's method, and our own script averages over energy, so counts and shares are approximate.", "A shell's centre is the mean energy of the middle 80% of its filled states, over all its element's atoms, and its marks are the means around their 10% and 90% points. Its count includes its share of the bonds, so a formally empty shell has one too.", "Energies are from the valence-band top, and states are counted down to −12 eV, or −17 for Tl 6s, Tl 6p, Ce 5d and Br 4p. A shell may have gaps between its marks, so its centre is a mean and needn't be a level. Weight in a distant band can pull a mark far out, and the centre too.", "The U lowers the filled states of the shell that it acts on and raises the empty ones, so these figures depend on its size.", "The shares of the highest filled and the lowest empty state are means over any states that are degenerate with them. Those within 0.3 eV can differ, since a flatter band nearby can outweigh that state.", "The rest of the states lies in shells that aren't named, such as most elements' outer s, or in no orbital, as between the atoms. Most metals' empty p shells aren't projected on, so their neighbours' counts and shares take in part of that weight.", "The d shell of Ce is wide enough to take in part of the neighbours' states, so its weight in the filled states can be too high.", "These states are calculated without spin–orbit coupling, which would split Br 4p, Ce 4f and Tl 6p.", "The remaining notes are on the crystal's structure and ground state.", "In our tests on UO₂, CeO₂ and CeF₃, the gap in r²SCAN+U was about 1 to 3 eV too narrow (against the measured gaps in Chen and Kaltsoyannis, J. Phys. Chem. C 126, 11426, 2022; Lukens et al., Chemical Science, 2023; and Itoh et al., Journal of Luminescence, 2009).", "r²SCAN+U can choose the wrong magnetic order, or give one to a crystal that really has none."], "caution": "The crystal's structure or ground state is in some doubt; see the notes after the results.", "structure": {"cell": {"a": 7.452, "c": 20.375}, "sites": [["Tl", "3a", 0, 0, 0], ["Ag", "3a", 0, 0, 0.1919], ["Ag", "3a", 0, 0, 0.7062], ["Ce", "3a", 0, 0, 0.5181], ["Br", "9b", 0.0032, 0.3481, 0.4484], ["Br", "9b", 0.0766, 0.7385, 0.2781]], "relaxed_in": "r²SCAN+U (U = 1 eV on Ce)", "starting_structure": "a calculated one from the Alexandria database"}, "values": {"filled_shells": {"Tl 6s": {"electrons_per_atom": 2.0, "centre_eV": -3.94, "lower_mark_eV": -5.0, "upper_mark_eV": -0.9}, "Tl 6p": {"electrons_per_atom": 0.8, "centre_eV": null, "lower_mark_eV": null, "upper_mark_eV": -1.6}, "Ag 4d": {"electrons_per_atom": 9.9, "centre_eV": -2.3, "lower_mark_eV": -3.5, "upper_mark_eV": -0.9}, "Ce 5d": {"electrons_per_atom": 1.6, "centre_eV": null, "lower_mark_eV": null, "upper_mark_eV": -1.5}, "Ce 4f": {"electrons_per_atom": 1.2, "centre_eV": -0.16, "lower_mark_eV": -1.6, "upper_mark_eV": 0.0}, "Br 4p": {"electrons_per_atom": 5.4, "centre_eV": -2.38, "lower_mark_eV": -3.7, "upper_mark_eV": -0.9}}, "shares_within_0.3_eV_of_the_valence_band_top_percent": {"Ce 4f": 40, "Br 4p": 35, "Ag 4d": 23, "Tl 6s": 1, "the rest": 1}, "shares_within_0.3_eV_of_the_conduction_band_bottom_percent": {"Ce 4f": 96, "Br 4p": 3, "the rest": 1}, "shares_of_the_highest_filled_state_percent": {"Br 4p": 40, "Ce 4f": 33, "Ag 4d": 25, "Tl 6s": 1}, "shares_of_the_lowest_empty_state_percent": {"Ce 4f": 96, "Br 4p": 2, "the rest": 1}, "other_spins_edge_below_the_valence_band_top_eV": 0.01, "other_spins_edge_above_the_conduction_band_bottom_eV": 0.62, "top_and_bottom_have_opposite_spins": false}, "ground_state": {"method": "r²SCAN+U", "program": "dft", "energy_above_hull_meV_per_atom": 43, "magnetic_order": "ferromagnetic", "kind_of_order_is_decided_in_this_method": false}, "notes_on_the_results": {"notes": ["Part of Tl 6p lies far down, among the s bands, which pull its lower mark down to −14.5 eV, and can pull its centre too, which comes out at −4.55 eV, so neither is given as a value.", "Part of Ce 5d lies far down, among the s bands, which pull its lower mark down to −13.8 eV, and can pull its centre too, which comes out at −3.86 eV, so neither is given as a value.", "The remaining notes are on the crystal's structure and ground state.", "The magnetic order is undecided, since the lowest states are too close to rank with confidence. The spins lie 7.5 Å or more apart and hardly couple, so they would be paramagnetic at all but the lowest temperatures.", "The electrons with a U may settle in several states, and this is the lowest that a search found in this cell."]}, "run_times": {"this_property": ["r²SCAN+U single point with density of states (10 atoms, 4×4×4 k-mesh, 9×9×9 k-mesh for the density of states, spin-polarised): 2.4 min on 16 vCPUs (Intel Xeon)."]}}